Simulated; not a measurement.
{"formula": "Ag0.75Cu0.25InSe2", "space_group": "I-42d", "property": "random alloy", "of": {"alloy": "Ag1-xCuxInSe2", "x": 0.25}, "method": {"name": "r²SCAN+rVV10 on a special quasirandom cell of 96 atoms, at 0 K and without the entropy of mixing; the gap is HSE06's without spin–orbit coupling, self-consistent on one k-point, plus what a dense mesh adds in the end members, and with degenerate band edges averaged", "program": "The DFT code, and icet 4.0 for the arrangement", "known_error": "In our tests on 14 alloys of tetrahedral semiconductors, the gap (with spin–orbit coupling, where that was calculated) was on average 0.2 eV narrower than the measured one (mostly at low temperature); outside the nitrides the bowing was on average 0.1 eV off, and usually too small; and six alloys' interaction parameters lay on average 0.03 eV from those fitted to phase diagrams, usually above."}, "notes": ["The gap with spin–orbit coupling is HSE06's, less the 0.04 eV that the coupling takes from the end members' gaps in r²SCAN+rVV10, in proportion.", "The distances are means over each shared site's 4 nearest atoms.", "The formation energy is relative to fcc Ag, fcc Cu, fcc In and trigonal Se."], "structure": {"cell": {"a": 6.006, "c": 11.837}, "sites": [[{"Ag": 0.75, "Cu": 0.25}, "4a", 0, 0, 0], ["In", "4b", 0, 0, 0.5], ["Se", "8d", 0.2463, 0.25, 0.125]], "relaxed_in": "r²SCAN+rVV10", "starting_structure": "one between the relaxed AgInSe2 and CuInSe2, both begun in the structure of AgInSe2, which is a measured one from the Crystallography Open Database"}, "values": {"band_gap_eV": 0.86, "band_gap_with_spin_orbit_eV": 0.82, "gap_type": "direct", "valence_top_at": "Γ", "conduction_bottom_at": "Γ", "bowing_at_this_x_eV": 0.15, "end_members_gaps_in_this_structure_eV": {"AgInSe2": 0.93, "CuInSe2": 0.78}, "mixing_energy_meV_per_atom": 3.7, "interaction_parameter_eV_per_shared_site": 0.079, "formation_energy_eV_per_atom": -0.504, "density_g_per_cm3": 5.75, "volume_Å3_per_atom": 26.68, "volume_above_vegards_law_percent": -0.2, "mean_nearest_neighbour_distances_Å": {"Ag–Se": 2.63, "Cu–Se": 2.42}}, "ground_state": {"method": "r²SCAN+rVV10", "program": "dft", "energy_above_hull_meV_per_atom": 4}, "notes_on_the_results": {"notes": ["The structure is the supercell's average, in AgInSe2's symmetry, and the atoms lie up to 0.23 Å from its sites. A learned potential took the relaxation's first steps, and DFT finished it."]}, "run_times": {"this_property": ["r²SCAN+rVV10 single point, 5 runs (8 atoms): from 6 s (75 k-points, spin-polarised, light settings) to 20 s (200 k-points) on 4 vCPUs, summing to 59 s.", "r²SCAN+rVV10 relaxation (8 atoms, 75 k-points, 5 steps): 15 s on 4 vCPUs (Intel Xeon 6975P-C).", "r²SCAN+rVV10 single point with band energies, 3 runs (8 atoms, 5×5×5 k-mesh): from 12 s to 35 s (both of those: bands at 3 k-points) on 4 vCPUs, summing to 62 s.", "The learned potential PET-MAD, first guess at the structure, which DFT may not use (8 atoms): 14 s on 4 vCPUs (AMD EPYC).", "r²SCAN+rVV10 single point, 8 runs (8 atoms): from 11 s (200 k-points, light settings) to 24 s (432 k-points) on 4 vCPUs, summing to 2.2 min.", "r²SCAN+rVV10 relaxation, 2 runs (5 steps): 5 s (8 atoms, 200 k-points) and 4.1 min (96 atoms, 2×2×2 k-mesh) on 16 vCPUs.", "r²SCAN+rVV10 relaxation, 2 runs (8 atoms, 75 k-points): 10 s (2 steps) and 14 s (5 steps) on 4 vCPUs (Intel Xeon).", "r²SCAN+rVV10 single point with band energies, 3 runs: from 10 s (8 atoms, 245 k-points, bands at 105 k-points) to 30 s (8 atoms, 245 k-points, bands at 336 k-points) on 16 vCPUs, summing to 57 s.", "r²SCAN+rVV10 single point with band energies, 3 runs (8 atoms): from 8 s (12 k-points, bands at 1 k-point) to 17 s (245 k-points, bands at 3 k-points) on 4 vCPUs, summing to 33 s.", "The learned potential PET-MAD, relaxations of the shaken end members, with the choice of their supercell (96 atoms): 71 s on 4 vCPUs (AMD EPYC).", "HSE06 single point with band energies, 4 runs (8 atoms, bands at 1 k-point): from 9 s to 17 s (both of those: 75 k-points) on 16 vCPUs, summing to 54 s.", "icet and the learned potential PET-MAD, search for a special quasirandom structure, and its relaxation to start DFT from (96 atoms): 69 s on 4 vCPUs (AMD EPYC).", "r²SCAN+rVV10+SOC single point with band energies, 2 runs (8 atoms, 12 k-points, bands at 1 k-point): 20 to 22 s each on 4 vCPUs.", "HSE06 single point with unfolded bands (96 atoms, 1 k-point, bands at 1 k-point): 28 min on 32 vCPUs (AMD EPYC).", "Together these used 17 vCPU-hours.", "Its runs, timed or not, include those on its pure end members."]}}